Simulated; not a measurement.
{"formula": "(NH4)2Zn5(HPO3)6·4H2O", "space_group": "P-1", "property": "refractive index and optical absorption", "method": {"name": "r²SCAN+rVV10 by independent particles, moved to HSE06's gap, without excitons, local fields, phonons or spin–orbit coupling", "program": "dft", "known_error": "In our tests on 54 crystals with direct gaps over 1.2 eV, it missed the refractive index measured below the gap by 3% on average, while Abbe numbers were about a quarter too high, and absorption near the edge was often only half the measured."}, "notes": ["Local fields would lower the index and the absorption most for light polarised perpendicular to its layers. In our tests on four layered semiconductors, that index less the one within the layers was 0.2 to 0.6 too high, so a large birefringence may be half the real one, and a small one many times too small or of the wrong sign.", "The onsets share the error of HSE06's gap. In our tests on 19 crystals other than halides to which it gave over 6 eV, HSE06 missed the measured gap, mostly an edge of absorption, by 0.65 eV on average, and was usually too narrow.", "Coordinates of k are in the reciprocal axes of the conventional cell.", "The remaining notes are on the crystal's structure and ground state.", "The gap in r²SCAN+rVV10 is typically 20 to 30% too narrow, by our tests."], "structure": {"cell": {"a": 7.159, "b": 9.654, "c": 10.064, "alpha": 63.96, "beta": 85.22, "gamma": 70.63}, "sites": [["N", "2i", 0.2607, 0.9716, 0.6485], ["H", "2i", 0.061, 0.2356, 0.7685], ["H", "2i", 0.1878, 0.7318, -0.0342], ["H", "2i", 0.1599, 0.9587, 0.728], ["H", "2i", 0.2451, 0.6982, 0.1238], ["H", "2i", 0.2235, 0.0943, 0.5762], ["H", "2i", 0.1997, 0.2085, 0.8915], ["H", "2i", 0.2512, 0.9096, 0.589], ["H", "2i", 0.4327, 0.8255, 0.2678], ["H", "2i", 0.4029, 0.9337, 0.6937], ["H", "2i", 0.4508, 0.477, 0.9084], ["H", "2i", 0.4457, 0.3396, 0.4384], ["Zn", "1a", 0, 0, 0], ["Zn", "2i", 0.1536, 0.6392, 0.5224], ["Zn", "2i", 0.1607, 0.2922, 0.1615], ["P", "2i", 0.2683, 0.9349, 0.2968], ["P", "2i", 0.256, 0.4163, 0.3651], ["P", "2i", 0.2733, 0.4901, 0.8487], ["O", "2i", 0.0993, 1.0014, 0.1808], ["O", "2i", 0.1264, 0.656, 0.8319], ["O", "2i", 0.1325, 0.3109, 0.462], ["O", "2i", 0.1811, 0.591, 0.3517], ["O", "2i", 0.1588, 0.1484, 0.8479], ["O", "2i", 0.2111, 0.8417, 0.4541], ["O", "2i", 0.2272, 0.7803, 0.0215], ["O", "2i", 0.209, 0.3453, 0.9554], ["O", "2i", 0.2717, 0.4241, 0.2105], ["O", "2i", 0.3137, 0.482, 0.7005], ["O", "2i", 0.3336, 0.0732, 0.292]], "relaxed_in": "r²SCAN+rVV10", "starting_structure": "a measured one from the Crystallography Open Database"}, "values": {"refractive_index_at_long_wavelengths": 1.56, "electronic_permittivity": 2.43, "refractive_index_at_589_nm": 1.57, "refractive_index_at_589_nm_by_polarisation": {"at 31° from a": 1.56, "at 40° from b": 1.58, "at 24° from c": 1.58}, "birefringence_at_long_wavelengths": 0.026, "birefringence_at_589_nm": 0.026, "abbe_number": 69, "onset_of_direct_absorption_at_1_per_μm_eV": 7.38, "onset_above_band_gap_eV": 0.16, "onset_of_direct_absorption_at_10_per_μm_eV": 7.84, "direct_absorption_at_589_nm_per_μm": 0, "efficiency_of_an_ideal_solar_cell_0.5_μm_thick_by_direct_absorption_percent": 0.0}, "ground_state": {"method": "r²SCAN+rVV10", "program": "dft", "energy_above_hull_meV_per_atom": 14, "magnetic_order": "none"}, "notes_on_the_results": {"notes": ["Every transition is moved up by 1.37 eV, which makes the least direct gap 7.23 eV, as in HSE06. That is also its band gap, to within 0.02 eV.", "The transition across r²SCAN+rVV10's least direct gap, at the zone-boundary point k = (0.5, 0, 0), is forbidden or nearly so: its Kane energy 2|p|²/m is under 0.01 eV. The first transition at that point whose mean Kane energy is 1 eV or more lies 0.39 eV higher.", "Some polarisation reaches 1 per μm at 7.35 eV, and at 7.62 eV all of them do, a spread of 0.27 eV. The first polarisation lies nearly perpendicular to the bc plane and the last at 19° from c, 90° apart."]}, "run_times": {"this_property": ["HSE06 single point with band energies (57 atoms, 12 k-points, bands at 7 k-points): 46 s on 16 vCPUs (AMD EPYC).", "r²SCAN+rVV10 single point with independent-particle optics (57 atoms, 36 k-points, 276 bands, k·p interpolation between the k-points): 74 s on 16 vCPUs (AMD EPYC).", "r²SCAN+rVV10 single point with independent-particle optics (57 atoms, 36 k-points, 1 k-point for the optics, 101 empty bands): 47 s on 16 vCPUs (AMD EPYC).", "Together these used 45 vCPU-minutes."]}}